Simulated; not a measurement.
{"series": "The ions of HfCpClₙ, in the gas", "what_changes": "the number of Cl ligands, n", "about": "These values are gathered from the members' own records, and the series may have further members that aren't given here. A pair of members is compared in the methods that have both. The methods disagree on it if two put it in opposite orders, each by more than any stated margin, and it's otherwise too close to tell if one is within that margin. Signs are counted likewise. A percentage is null where the mean size is within the margin. Agreement between methods doesn't show that they're right.", "quantities": [{"quantity": "the vertical ionisation energy, in eV", "methods_and_checks": ["Single points in PySCF, in a triple-zeta basis with diffuse functions (quadruple zeta for CCSD(T)), on ωB97X-D3(BJ) structures, with a shared spin–orbit shift and, unless the value is vertical, zero-point energy. A member may never have been made. The check that follows covers only the members that are marked as within it. On 24 measured vertical ionisation energies of transition metals' compounds (d⁰ and d¹⁰ halides and oxides, metallocenes and two carbonyls), ωB97M-V is off by a mean of 0.22 eV (2.3%), which passes the limit of 5% that was set beforehand, as do its trends."], "members": [{"member": "HfCp", "note": "In ωB97M-V, HfCp⁺ at the neutral's structure is a mixture of spins (⟨S²⟩ is 0.57, against 0.00 for a pure singlet), and no energy is corrected for that. In the reference determinant of CCSD(T), HfCp is a mixture of spins (⟨S²⟩ is 0.97, against 0.75 for a pure doublet), which makes CCSD(T) and B2GP-PLYP-D3(BJ) less sure.", "ωB97M-V": 6.02, "PBE0-D3(BJ)": 5.97, "r²SCAN-D4": 5.97, "B2GP-PLYP-D3(BJ)": 5.98, "CCSD(T)": 6.2}, {"member": "HfCpCl", "note": "The methods disagree on the spin of HfCpCl: the triplet is lower in r²SCAN-D4, by up to 0.03 eV. The relaxed HfCpCl is taken as the singlet in every method. In ωB97M-V, HfCpCl is a mixture of spins (⟨S²⟩ is 0.45, against 0.00 for a pure singlet), and no energy is corrected for that.", "ωB97M-V": 6.79, "PBE0-D3(BJ)": 6.72, "r²SCAN-D4": 6.83, "B2GP-PLYP-D3(BJ)": 6.64, "CCSD(T)": 6.73}, {"member": "HfCpCl2", "ωB97M-V": 6.82, "PBE0-D3(BJ)": 6.85, "r²SCAN-D4": 6.92, "B2GP-PLYP-D3(BJ)": 6.79, "CCSD(T)": 6.84}, {"member": "HfCpCl3", "ωB97M-V": 9.82, "PBE0-D3(BJ)": 9.59, "r²SCAN-D4": 9.39, "B2GP-PLYP-D3(BJ)": 9.8}], "agreement": {"margin": 0.05, "all methods": {"on_each_member's_sign": {"agree": 4, "disagree": 0}, "on_each_pair's_order": {"agree": 5, "disagree": 0, "too_close_to_tell": 1}}, "PBE0-D3(BJ) against ωB97M-V": {"on_each_member's_sign": {"agree": 4, "disagree": 0}, "on_each_pair's_order": {"agree": 5, "disagree": 0, "too_close_to_tell": 1}, "mean_difference": -0.08, "mean_absolute_difference_as_percent_of_the_mean_size": 1.3, "mean_absolute_difference_in_changes_between_members_as_percent_of_their_mean_size": 7.0}, "r²SCAN-D4 against ωB97M-V": {"on_each_member's_sign": {"agree": 4, "disagree": 0}, "on_each_pair's_order": {"agree": 5, "disagree": 0, "too_close_to_tell": 1}, "mean_difference": -0.085, "mean_absolute_difference_as_percent_of_the_mean_size": 2.1, "mean_absolute_difference_in_changes_between_members_as_percent_of_their_mean_size": 14.7}, "B2GP-PLYP-D3(BJ) against ωB97M-V": {"on_each_member's_sign": {"agree": 4, "disagree": 0}, "on_each_pair's_order": {"agree": 5, "disagree": 0, "too_close_to_tell": 1}, "mean_difference": -0.06, "mean_absolute_difference_as_percent_of_the_mean_size": 0.8, "mean_absolute_difference_in_changes_between_members_as_percent_of_their_mean_size": 3.5}, "CCSD(T) against ωB97M-V": {"on_each_member's_sign": {"agree": 3, "disagree": 0}, "on_each_pair's_order": {"agree": 2, "disagree": 0, "too_close_to_tell": 1}, "mean_difference": 0.0467, "mean_absolute_difference_as_percent_of_the_mean_size": 1.3, "mean_absolute_difference_in_changes_between_members_as_percent_of_their_mean_size": 30.0}}}, {"quantity": "the adiabatic ionisation energy, in eV", "methods_and_checks": ["Single points in PySCF, in a triple-zeta basis with diffuse functions (quadruple zeta for CCSD(T)), on ωB97X-D3(BJ) structures, with a shared spin–orbit shift and, unless the value is vertical, zero-point energy. A member may never have been made. Each ion has the lowest form that any start reached. Other isomers weren't searched for, and may lie lower. The check that follows covers only the members that are marked as within it. On 23 measured adiabatic ionisation energies of transition metals' compounds (small oxides, carbonyls, Cp compounds and three monofluorides), ωB97M-V is off by a mean of 0.22 eV (2.9%), which passes the limit of 5% that was set beforehand, as do its trends."], "members": [{"member": "HfCp", "note": "The methods disagree on the spin of HfCp⁺: the triplet is lower in PBE0-D3(BJ) and r²SCAN-D4, by up to 0.08 eV. The relaxed HfCp⁺ is taken as the singlet in every method. In the reference determinant of CCSD(T), HfCp is a mixture of spins (⟨S²⟩ is 0.97, against 0.75 for a pure doublet), which makes CCSD(T) and B2GP-PLYP-D3(BJ) less sure. Its own record has more doubts.", "ωB97M-V": 5.97, "PBE0-D3(BJ)": 5.9, "r²SCAN-D4": 5.9, "B2GP-PLYP-D3(BJ)": 5.93, "CCSD(T)": 6.16}, {"member": "HfCpCl", "note": "The methods disagree on the spin of HfCpCl: the triplet is lower in r²SCAN-D4, by up to 0.03 eV. The relaxed HfCpCl is taken as the singlet in every method. In ωB97M-V, HfCpCl is a mixture of spins (⟨S²⟩ is 0.45, against 0.00 for a pure singlet), and no energy is corrected for that.", "ωB97M-V": 6.56, "PBE0-D3(BJ)": 6.43, "r²SCAN-D4": 6.44, "B2GP-PLYP-D3(BJ)": 6.46, "CCSD(T)": 6.56}, {"member": "HfCpCl2", "ωB97M-V": 6.72, "PBE0-D3(BJ)": 6.74, "r²SCAN-D4": 6.81, "B2GP-PLYP-D3(BJ)": 6.71, "CCSD(T)": 6.77}, {"member": "HfCpCl3", "ωB97M-V": 9.32, "PBE0-D3(BJ)": 9.2, "r²SCAN-D4": 9.06, "B2GP-PLYP-D3(BJ)": 9.34}], "agreement": {"margin": 0.05, "all methods": {"on_each_member's_sign": {"agree": 4, "disagree": 0}, "on_each_pair's_order": {"agree": 6, "disagree": 0}}, "PBE0-D3(BJ) against ωB97M-V": {"on_each_member's_sign": {"agree": 4, "disagree": 0}, "on_each_pair's_order": {"agree": 6, "disagree": 0}, "mean_difference": -0.075, "mean_absolute_difference_as_percent_of_the_mean_size": 1.2, "mean_absolute_difference_in_changes_between_members_as_percent_of_their_mean_size": 4.9}, "r²SCAN-D4 against ωB97M-V": {"on_each_member's_sign": {"agree": 4, "disagree": 0}, "on_each_pair's_order": {"agree": 6, "disagree": 0}, "mean_difference": -0.09, "mean_absolute_difference_as_percent_of_the_mean_size": 1.9, "mean_absolute_difference_in_changes_between_members_as_percent_of_their_mean_size": 10.8}, "B2GP-PLYP-D3(BJ) against ωB97M-V": {"on_each_member's_sign": {"agree": 4, "disagree": 0}, "on_each_pair's_order": {"agree": 6, "disagree": 0}, "mean_difference": -0.0325, "mean_absolute_difference_as_percent_of_the_mean_size": 0.6, "mean_absolute_difference_in_changes_between_members_as_percent_of_their_mean_size": 3.8}, "CCSD(T) against ωB97M-V": {"on_each_member's_sign": {"agree": 3, "disagree": 0}, "on_each_pair's_order": {"agree": 3, "disagree": 0}, "mean_difference": 0.08, "mean_absolute_difference_as_percent_of_the_mean_size": 1.2, "mean_absolute_difference_in_changes_between_members_as_percent_of_their_mean_size": 25.3}}}, {"quantity": "the adiabatic electron affinity, in eV", "methods_and_checks": ["Single points in PySCF, in a triple-zeta basis with diffuse functions (quadruple zeta for CCSD(T)), on ωB97X-D3(BJ) structures, with a shared spin–orbit shift and, unless the value is vertical, zero-point energy. A member may never have been made. Each ion has the lowest form that any start reached. Other isomers weren't searched for, and may lie lower. The check that follows covers only the members that are marked as within it. On 36 measured adiabatic electron affinities of transition metals' compounds (mostly oxides and carbonyls, with only two halides), ωB97M-V is off by a mean of 0.20 eV (9.8%), which passes the limit of 12% that was set beforehand, as do its trends."], "members": [{"member": "HfCp", "note": "HfCp⁻ holds its electron so weakly that more diffuse functions might bind it markedly more. In the reference determinant of CCSD(T), HfCp is a mixture of spins (⟨S²⟩ is 0.97, against 0.75 for a pure doublet), which makes CCSD(T) and B2GP-PLYP-D3(BJ) less sure. Its own record has more doubts.", "ωB97M-V": 0.23, "PBE0-D3(BJ)": 0.49, "r²SCAN-D4": 0.54, "B2GP-PLYP-D3(BJ)": 0.29, "CCSD(T)": 0.39}, {"member": "HfCpCl", "note": "The methods disagree on the spin of HfCpCl: the triplet is lower in r²SCAN-D4, by up to 0.03 eV. The relaxed HfCpCl is taken as the singlet in every method. In ωB97M-V, HfCpCl is a mixture of spins (⟨S²⟩ is 0.45, against 0.00 for a pure singlet), and no energy is corrected for that.", "ωB97M-V": 0.61, "PBE0-D3(BJ)": 0.62, "r²SCAN-D4": 0.69, "B2GP-PLYP-D3(BJ)": 0.72, "CCSD(T)": 0.8}, {"member": "HfCpCl2", "note": "The methods disagree on the spin of HfCpCl2⁻: the triplet is lower in r²SCAN-D4, by up to 0.02 eV. The relaxed HfCpCl2⁻ is taken as the singlet in every method.", "ωB97M-V": 0.72, "PBE0-D3(BJ)": 0.68, "r²SCAN-D4": 0.66, "B2GP-PLYP-D3(BJ)": 0.78, "CCSD(T)": 0.85}, {"member": "HfCpCl3", "ωB97M-V": 0.71, "PBE0-D3(BJ)": 0.7, "r²SCAN-D4": 0.71, "B2GP-PLYP-D3(BJ)": 0.61}], "agreement": {"margin": 0.05, "all methods": {"on_each_member's_sign": {"agree": 4, "disagree": 0}, "on_each_pair's_order": {"agree": 3, "disagree": 1, "too_close_to_tell": 2}}, "PBE0-D3(BJ) against ωB97M-V": {"on_each_member's_sign": {"agree": 4, "disagree": 0}, "on_each_pair's_order": {"agree": 5, "disagree": 0, "too_close_to_tell": 1}, "mean_difference": 0.055, "mean_absolute_difference_as_percent_of_the_mean_size": 14.1, "mean_absolute_difference_in_changes_between_members_as_percent_of_their_mean_size": 58.6}, "r²SCAN-D4 against ωB97M-V": {"on_each_member's_sign": {"agree": 4, "disagree": 0}, "on_each_pair's_order": {"agree": 3, "disagree": 0, "too_close_to_tell": 3}, "mean_difference": 0.0825, "mean_absolute_difference_as_percent_of_the_mean_size": 19.8, "mean_absolute_difference_in_changes_between_members_as_percent_of_their_mean_size": 75.8}, "B2GP-PLYP-D3(BJ) against ωB97M-V": {"on_each_member's_sign": {"agree": 4, "disagree": 0}, "on_each_pair's_order": {"agree": 4, "disagree": 1, "too_close_to_tell": 1}, "mean_difference": 0.0325, "mean_absolute_difference_as_percent_of_the_mean_size": 14.5, "mean_absolute_difference_in_changes_between_members_as_percent_of_their_mean_size": 40.1}, "CCSD(T) against ωB97M-V": {"on_each_member's_sign": {"agree": 3, "disagree": 0}, "on_each_pair's_order": {"agree": 2, "disagree": 0, "too_close_to_tell": 1}, "mean_difference": 0.16, "mean_absolute_difference_as_percent_of_the_mean_size": 30.8, "mean_absolute_difference_in_changes_between_members_as_percent_of_their_mean_size": 12.2}}}, {"quantity": "the peak of the total cross section for ionisation by electrons, in Å²", "methods_and_checks": ["The binary-encounter-Bethe (BEB) model, on PySCF's Hartree–Fock orbitals with its threshold moved to DFT's ionisation energy, or on G₀W₀'s levels from ωB97X-D3(BJ). Both have core potentials beyond Ne. On 1 measured peak cross section of a transition metal's compound, BEB on Hartree–Fock's levels is off by 0.30 Å² (2.0%), but that is too few to judge."], "members": [{"member": "HfCp", "note": "In the reference determinant of CCSD(T), HfCp is a mixture of spins (⟨S²⟩ is 0.97, against 0.75 for a pure doublet), which makes CCSD(T) and B2GP-PLYP-D3(BJ) less sure.", "BEB on Hartree–Fock's levels": 17.2, "BEB on G₀W₀'s levels": 18.9}, {"member": "HfCpCl", "note": "The methods disagree on the spin of HfCpCl: the triplet is lower in r²SCAN-D4, by up to 0.03 eV. The relaxed HfCpCl is taken as the singlet in every method. In ωB97M-V, HfCpCl is a mixture of spins (⟨S²⟩ is 0.45, against 0.00 for a pure singlet), and no energy is corrected for that.", "BEB on Hartree–Fock's levels": 18.9, "BEB on G₀W₀'s levels": 21.1}, {"member": "HfCpCl2", "BEB on Hartree–Fock's levels": 20.6, "BEB on G₀W₀'s levels": 23.3}, {"member": "HfCpCl3", "BEB on Hartree–Fock's levels": 22.6, "BEB on G₀W₀'s levels": 25.7}], "agreement": {"BEB on G₀W₀'s levels against BEB on Hartree–Fock's levels": {"on_each_member's_sign": {"agree": 4, "disagree": 0}, "on_each_pair's_order": {"agree": 6, "disagree": 0}, "mean_difference": 2.42, "mean_absolute_difference_as_percent_of_the_mean_size": 12.2, "mean_absolute_difference_in_changes_between_members_as_percent_of_their_mean_size": 26.3}}}, {"quantity": "the mean static electronic polarisability, in Å³", "methods_and_checks": ["ωB97M-V without its VV10 term, in PySCF, with all electrons in x2c-TZVPPall and diffuse functions. The polarisability is the electronic part alone, from the dipole in small static fields. The check that follows covers only the members that are marked as within it. On 16 measured polarisabilities (of hydrides, halides, three metallocenes and OsO4), ωB97M-V is off by a mean of 0.31 Å³ (3.6%), which passes the limit of 6% that was set beforehand, as do its trends."], "members": [{"member": "HfCp", "note": "In the reference determinant of CCSD(T), HfCp is a mixture of spins (⟨S²⟩ is 0.97, against 0.75 for a pure doublet), which makes CCSD(T) and B2GP-PLYP-D3(BJ) less sure.", "ωB97M-V": 20.7}, {"member": "HfCpCl", "note": "The methods disagree on the spin of HfCpCl: the triplet is lower in r²SCAN-D4, by up to 0.03 eV. The relaxed HfCpCl is taken as the singlet in every method. In ωB97M-V, HfCpCl is a mixture of spins (⟨S²⟩ is 0.45, against 0.00 for a pure singlet), and no energy is corrected for that.", "ωB97M-V": 17.6}, {"member": "HfCpCl2", "ωB97M-V": 17.7}, {"member": "HfCpCl3", "ωB97M-V": 19.1}]}]}